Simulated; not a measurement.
{"material": "amorphous Ta₇₇Ti₁₆Nb₇ oxide", "nominal_atomic_percent": {"Nb": 2.05, "O": 70.76, "Ta": 22.51, "Ti": 4.68}, "how_its_cells_were_made": "The learned potential PET-MAD-S 1.6 cooled 6 melts of about 98 atoms (starting temperature 3700 to 4400 K) at 80 to 97 K/ps, with its pressure corrected to DFT's, to 45% of their starting temperature, and then to 300 K in a few ps. VASP, in r²SCAN+rVV10 without spin, then relaxed each glass's atoms and volume at 0 K. Springs kept the hot anions from pairing. So fast a quench leaves more disorder than a real glass has, and the composition may really crystallise or unmix.", "cell": "Number 1 of 6. One cell's values scatter about the glass's.", "atoms_in_the_cell": {"Nb": 2, "O": 70, "Ta": 22, "Ti": 5}, "structure": {"method": "A learned potential's quench, last relaxed in r²SCAN+rVV10 by our DFT code.", "cubic_cell_side_angstrom": 11.011, "positions_angstrom": {"Nb": [[2.6, 3.6, 3.2], [7.43, 2.89, 2.18]], "O": [[6.7, 2.61, 3.93], [8.93, 1.87, 5.19], [3.81, 8.86, 9.77], [10.58, 1.88, 9.52], [2.87, 0.15, 0.61], [7.92, 1.02, 1.85], [5.15, 0.2, 2.14], [4.24, 1.82, 10.27], [6.23, 10.23, 5.25], [5.3, 10.57, 10.55], [1.49, 7.81, 2.22], [3.49, 0.21, 5.33], [4.26, 5.5, 7.05], [7.27, 6.72, 1.83], [8.62, 5.31, 5.33], [0.09, 6.8, 5.56], [2.43, 1.33, 2.93], [8.9, 7.11, 10.41], [5.14, 3.44, 8.29], [4.28, 4.39, 0.07], [2.56, 6.34, 10.25], [3.18, 9.5, 3.12], [9.69, 8.54, 1.66], [0.21, 6.87, 8.68], [0.25, 10.78, 0.21], [0.47, 4.81, 0.74], [9.96, 9.76, 9.1], [1.68, 3.9, 9.46], [2.68, 5.11, 2.14], [7.11, 9.38, 2.29], [4.34, 11.0, 8.0], [8.86, 3.63, 3.44], [6.27, 7.52, 10.74], [8.53, 8.13, 4.19], [3.31, 3.97, 4.87], [5.37, 1.99, 6.15], [2.87, 6.87, 4.54], [10.08, 5.91, 2.88], [0.65, 0.59, 7.51], [6.55, 7.45, 5.66], [9.02, 7.9, 7.49], [8.94, 0.83, 7.77], [4.3, 6.91, 1.4], [4.3, 2.91, 2.59], [0.65, 0.86, 4.82], [10.7, 2.8, 7.09], [5.44, 7.66, 8.16], [6.94, 9.79, 8.21], [6.14, 4.52, 5.79], [2.27, 2.71, 0.95], [2.39, 7.72, 7.42], [7.56, 5.89, 8.0], [9.58, 4.52, 8.97], [1.78, 9.85, 9.13], [6.04, 2.17, 0.79], [6.55, 4.9, 10.37], [2.74, 2.8, 7.13], [5.14, 7.97, 3.58], [0.72, 3.69, 3.41], [10.71, 2.17, 1.65], [7.44, 2.42, 9.62], [7.52, 9.67, 10.83], [1.4, 9.28, 5.23], [1.97, 1.21, 9.47], [6.25, 4.46, 2.07], [0.79, 10.5, 2.56], [9.56, 10.18, 5.99], [0.75, 8.25, 10.78], [8.01, 3.25, 7.08], [8.73, 3.75, 1.02]], "Ta": [[4.39, 3.7, 6.46], [8.05, 8.13, 0.86], [10.28, 0.97, 6.07], [3.45, 10.88, 9.69], [8.99, 2.7, 8.59], [4.16, 1.59, 1.29], [5.78, 5.79, 0.86], [9.59, 6.63, 4.49], [6.06, 6.3, 7.0], [2.09, 10.71, 4.16], [8.76, 9.77, 7.68], [9.35, 6.4, 8.77], [10.33, 4.09, 2.07], [6.65, 8.76, 4.19], [2.29, 4.66, 0.08], [3.28, 7.62, 2.85], [7.83, 3.48, 5.19], [1.11, 1.04, 1.37], [5.8, 8.92, 9.57], [5.7, 3.2, 10.0], [1.82, 7.8, 9.28], [1.26, 2.51, 8.22]], "Ti": [[0.24, 0.03, 9.31], [6.68, 10.91, 1.17], [1.73, 7.61, 5.77], [5.0, 0.28, 6.28], [0.39, 9.0, 1.34]]}}, "density": {"method": "The volume that VASP's r²SCAN+rVV10 gave after the learned potential's quench.", "known_error": "It was 4% from the measured density (root mean square) in 45 oxide glasses and dense films.", "g_per_cm3": 6.87}, "thermal_conductivity": {"method": "Calculated by the harmonic theory of Allen and Feldman, in r²SCAN+rVV10 without spin, by our plane-wave PAW DFT code. That relaxed the cell's atoms again at its volume, to 0.003 eV/Å, and found its force constants by perturbation theory, at 500 eV and Γ. They were interpolated to 4×4×4 wavevectors, with the long-ranged forces of the Born charges. A mode's diffusivity sums its couplings to the others by the heat flux, and we gave that sum's delta function a Gaussian's standard deviation of 1.1 meV, which is four spacings of the lower half of the modes. The modes have Bose–Einstein statistics, and the structure is frozen at every temperature. Anharmonicity, the long free paths of sound waves, any electrons' heat and a film's interfaces are left out.", "known_error": "It usually reads low, and it failed its check on films. For about 55 bulk oxide glasses at room temperature, it gave a median 0.8 of the measured value, and 0.65 to 1.1 for eight in ten. About a quarter of those were measured as diffusivities, which we multiplied by our own heat capacities. For 19 oxide and nitride films the median was 0.8 too, but that range was 0.5 to 1.6, and it predicted the changes between one laboratory's films no better than assuming none. In–Zn and In–Ga–Zn oxides read 0.45 to 0.75, and no oxide of Hf or Zr could be checked. Other temperatures are nearly unchecked, and the cold values can be much lower still, as Si₃N₄'s was at 100 K.", "at_300_k_w_per_m_k": 0.686, "along_x_y_and_z_at_300_k_w_per_m_k": [0.716, 0.673, 0.669], "by_temperature_w_per_m_k": {"100 K": 0.346, "150 K": 0.474, "200 K": 0.567, "250 K": 0.635, "300 K": 0.686, "400 K": 0.753, "500 K": 0.793, "600 K": 0.818}}, "dielectric_response": {"method": "Perturbation theory in r²SCAN+rVV10 by our DFT code, on a shifted 2×2×2 mesh, with the ions' part from the harmonic modes at Γ. One soft mode can dominate that part in a cell.", "known_error": "These weren't themselves checked against measurements. In 356 oxide cells both constants were a median 2% above those of a method in VASP, whose static constant erred by about 25% against measured oxides. That one was 1.6 to 1.8 times too high for five of nine films with much La or Zr, and only 0.4 to 0.6 of the four highest measured constants, those of Nb₂O₅, SrTa₂O₆, LaLuO₃ and a bismuth borate.", "electronic_dielectric_constant": 4.54, "static_dielectric_constant": 21.4, "mean_born_charges_e": {"Nb": 6.06, "O": -2.56, "Ta": 6.44, "Ti": 5.0}}, "run_times": ["r²SCAN+rVV10 relaxation, perturbation theory with a field and Allen–Feldman sums in our DFT code (99 atoms): 513 s on 16 vCPUs (AMD EPYC)."]}